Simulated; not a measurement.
{"formula": "YTaO4", "space_group": "I4_1/a", "property": "Seebeck coefficient against doping and temperature", "of": {"carriers": "holes"}, "method": {"name": "Boltzmann equation at a constant relaxation time, on r²SCAN's bands with spin–orbit coupling", "program": "The DFT code and BoltzTraP2 26.3.1", "known_error": "In our only tests with gaps over 1 eV in r²SCAN, on three oxides and TiCoSb, whose gaps reach 2.2 eV, it fell short of all 14 measured coefficients, typically by a third."}, "notes": ["BoltzTraP2 interpolated the bands from 231 k-points that symmetry leaves distinct, and misses further points near the edges by about 1 meV.", "Each mass is that of one parabolic band with as many holes and the same conductivity or Seebeck coefficient.", "The values without an axis are for grains of all orientations side by side.", "While one sign of carrier conducts, the coefficient depends on how the relaxation time changes with energy, and not on its length. The second set of values has scattering in proportion to the density of states, which in doped crystals missed measurements by more, nearly always falling short, and sometimes had the wrong sign.", "Doping only moves the Fermi level in the static crystal's bands, which is crude at 10²¹ per cm³. Phonon drag and polarons are left out, and whether the crystal can be so doped or so heated isn't calculated.", "The remaining notes are on the crystal's structure and ground state.", "In a wide-gap oxide of Ti, V, Nb, Ta, Mo or W, the gap in r²SCAN is typically 0 to 15% below the measured edge of absorption, by our tests."], "caution": "Some of these results are doubtful; see the notes after them.", "structure": {"origin_choice": 2, "cell": {"a": 5.198, "c": 10.96}, "sites": [["Y", "4a", 0, 0.25, 0.125], ["Ta", "4b", 0, 0.25, 0.625], ["O", "16f", 0.1793, 0.0015, 0.7156]], "relaxed_in": "r²SCAN", "starting_structure": "a guess, made by putting other elements into another crystal's structure, and relaxing or resizing it with learned potentials"}, "values": {"net_doping_per_cm3": [1e+18, 1e+19, 1e+20, 1e+21], "seebeck_coefficient_microvolt_per_K": {"300 K": [732, 534, 339, 159], "600 K": [809, 611, 413, 217], "900 K": [844, 646, 448, 250]}, "seebeck_coefficient_with_scattering_by_density_of_states_microvolt_per_K": {"300 K": [646, 449, 258, 109], "600 K": [754, 556, 359, 171], "900 K": [804, 606, 408, 213]}, "seebeck_coefficient_by_axis_microvolt_per_K": {"a": {"300 K": [728, 530, 335, 157], "600 K": [808, 610, 412, 216], "900 K": [844, 645, 447, 249]}, "c": {"300 K": [747, 549, 352, 164], "600 K": [814, 616, 418, 221], "900 K": [847, 649, 450, 252]}}, "conductivity_over_relaxation_time_1e18_per_ohm_m_s": {"300 K": [0.0099, 0.098, 0.98, 9.3], "600 K": [0.008, 0.08, 0.79, 7.5], "900 K": [0.0062, 0.062, 0.62, 5.9]}, "conductivity_over_relaxation_time_by_axis_1e18_per_ohm_m_s": {"a": {"300 K": [0.011, 0.11, 1.1, 10], "600 K": [0.009, 0.09, 0.9, 8.5], "900 K": [0.007, 0.07, 0.7, 6.6]}, "c": {"300 K": [0.0068, 0.068, 0.68, 6.9], "600 K": [0.0059, 0.059, 0.59, 5.7], "900 K": [0.0047, 0.047, 0.47, 4.5]}}, "fermi_level_below_the_valence_band_top_eV": {"300 K": [-0.15, -0.09, -0.03, 0.05], "600 K": [-0.36, -0.25, -0.13, 0.0], "900 K": [-0.6, -0.42, -0.25, -0.06]}, "conductivity_mass_in_electron_masses": {"300 K": [2.9, 2.9, 2.9, 3.0], "600 K": [3.5, 3.5, 3.6, 3.7], "900 K": [4.5, 4.5, 4.5, 4.8]}, "seebeck_mass_in_electron_masses": {"300 K": [6.4, 6.4, 6.4, 6.6], "600 K": [5.8, 5.8, 5.8, 5.6], "900 K": [5.1, 5.1, 5.0, 4.9]}, "highest_power_factor_over_relaxation_time_1e10_W_per_m_K2_s": {"300 K": 23, "600 K": 36, "900 K": 37}, "doping_at_that_power_factor_per_cm3": {"300 K": 1e+21, "600 K": 1e+21, "900 K": 1e+21}, "seebeck_coefficient_at_that_power_factor_microvolt_per_K": {"300 K": 159, "600 K": 217, "900 K": 250}, "gap_of_these_bands_eV": 4.95}, "ground_state": {"method": "r²SCAN", "program": "dft", "energy_above_hull_meV_per_atom": 15, "magnetic_order": "none"}, "notes_on_the_results": {"notes": ["The bands have a gap of 4.95 eV, against a gap of 4.97 eV without spin–orbit coupling.", "Within 0.3 eV of their top, the valence bands have maxima at the zone-boundary point k = (0, 0, 1) (one valley, shared by 2 bands). Here k is in the reciprocal axes of the conventional cell. Valleys with a barrier of under 15 meV between them count as one.", "The highest power factor is sought among the dopings of 10¹⁷ to 10²¹ per cm³ that give the coefficient the carriers' own sign, and leave the Fermi level within 0.5 eV of the gap. At 300, 600 and 900 K it is still rising at one of those limits.", "The remaining notes are on the crystal's structure and ground state.", "The crystal lies 15 meV per atom above another structure of this formula, a measured one (COD 1535553) in space group P2/c."]}, "run_times": {"this_property": ["r²SCAN+SOC single point with band energies, 3 runs (12 atoms, 75 k-points): from 9 s (bands at 27 k-points) to 25 s (bands at 205 k-points) on 16 vCPUs, summing to 44 s.", "BoltzTraP2, band interpolation and Boltzmann transport (12 atoms, 12 bands, 231 irreducible k-points): 7 s on 4 vCPUs (AMD EPYC).", "BoltzTraP2, band interpolation and search for valleys (12 atoms, 12 bands, 231 irreducible k-points): 3 s on 4 vCPUs (AMD EPYC).", "Together these used 12 vCPU-minutes."]}}